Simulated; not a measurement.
{"property": "binding energies and charge levels of a defect pair", "host": "polar orthorhombic HfO₂", "formula": "HfO2", "space_group": "Pca2_1", "defect": "Al on a site of Hf next to Sr on a site of Hf", "symbol": "Al_Hf–Sr_Hf", "method": "The defects' values and the gaps are calculated by DFT, and not measured. The main ones are the hybrid HSE06's, with PBE0's and r²SCAN's beside them where those were obtained. The program is the DFT code, a plane-wave PAW code, at 420 eV, with one mean-value k-point in each supercell. In every functional the cell is held at r²SCAN's lattice, and the host's sites and the distances between them are r²SCAN's. At each charge r²SCAN relaxed many starts in the small cell (sites, bonds made or broken, spins and random moves), and the best of those in the main cell. HSE06 then relaxed the best few at the charges that might be stable, with further starts where a carrier might settle on one atom. PBE0, whose gap is wider, relaxed HSE06's lowest states again. Charged cells have Kumagai and Oba's correction (Phys. Rev. B 89, 195205), by our own code, with the static permittivity. Band edges are the perfect crystal's in the same functional, a hybrid's from a coarse mesh plus r²SCAN's change to a fine one, and they aren't shifted to the measured gap. As a check of the size, r²SCAN's lowest structures were relaxed again in the large cell. There is no spin–orbit coupling, dispersion term or vibrational energy. Each run's spin is collinear and fixed. Open shells with no net spin were tried only on dangling bonds in a covalent crystal, or where some moments had turned over by themselves. Holes on separate anions were mostly tried only with parallel spins, so their net spin is undecided.", "known_error": "Against 60 measured levels of pairs, most of them in Si and none a deep one in an oxide, this method's HSE06 missed by 0.09 eV on average and by at most 0.42, so close levels or spins may be in the wrong order, and 14 of the 60 came out metastable or at or beyond a band's edge. Against 18 measured binding energies HSE06 missed by 0.21 eV on average and by at most 0.74, nearly always binding too strongly. Other functionals' values weren't checked against measurements. Levels in wide-gap oxides and nitrides are probably less sure, since they move with the share of exact exchange. The large cell moved about 95% of r²SCAN's levels and bindings by 0.09 eV or less, though it tends to move a layered host's further. Searching 61 defects again, with three times the random moves, found a lower state in HSE06 for 5 of them, by 0.2 to 0.5 eV, and at 7 of 183 stable charges.", "definitions": "The two parts are nearest neighbours of their kinds of site, and an interstitial lies beside its partner or on an atom beside it. A binding energy is the separate parts' energy less the pair's, so it's positive where they attract. At a fixed charge the parts share it in the cheapest way that their counted states allow, which may leave a hole (h⁺) or an electron (e⁻) to the crystal. At a given Fermi level each has its own stable charge, and electrons come and go at that level. A neutral defect is the lowest of its neutral state and its charged ones with their carriers given to the crystal, at the band's edge or self-trapped. Each charge has the lowest sites, shape and spin that were found for it, so a level may join states on unlike sites. Levels are thermodynamic. Stable charges, structures and unlabelled values are HSE06's. A level at or just beyond an edge is of a localised state, and may lie inside the real gap, above all where HSE06's is too narrow. Another functional's values are for the same charges, from its own valence band, and may lie outside its own gap. They're left out where no such state was obtained in it, or its lowest isn't counted. A state isn't counted if a carrier has over 30% of its weight spread on the far half of the atoms, so shallow, hydrogen-like levels are missing, and such a donor or acceptor shows as charged across the gap. Nor is one in which the host breaks down at an extreme charge, by joining its anions with more holes than the parts bring or by further atoms leaving their sites, though most that have a milder charge's shape do count, as do most pairs with v_O at +2. Such states weren't searched in full. A state's energy is its cell's less the perfect cell's, with its electrons exchanged at the valence band's top and no reservoir for its atoms. Its nearest atoms are in Å from its middle. An atom's moment is the spin in its share of the cell, which can be a neighbour's dangling bond's. A small v is a vacancy.", "notes_with_values_in_HSE06_unless_they_name_another_method": ["At charges of +5 and above the search is much less sure in this polar host. In HSE06, like defects in polar HfO₂ and Hf₀.₅Zr₀.₅O₂ differed there by up to 2 eV.", "Some of these results are doubtful; see the notes after them."], "band_gap_eV": {"HSE06": 6.08, "PBE0": 6.85, "r2SCAN": 4.94}, "binding_energies": {"at_fixed_charge": [{"reaction": "Al_Hf(+1) + Sr_Hf(+2) → Al_Hf–Sr_Hf(+3)", "doubt": "Undecided, since in HSE06 it would move by -1.7 eV with the rearranged states that aren't counted.", "binding_eV": {"HSE06": 0.82, "PBE0": 0.82, "r2SCAN": 0.64, "r2SCAN_in_the_large_cell": 0.62}}, {"reaction": "Al_Hf(0) + Sr_Hf(0) → Al_Hf–Sr_Hf(0)", "binding_eV": {"HSE06": 1.26, "PBE0": 1.26, "r2SCAN": 1.27, "r2SCAN_in_the_large_cell": 1.26}}, {"reaction": "Al_Hf(-1) + Sr_Hf(0) → Al_Hf–Sr_Hf(-1)", "binding_eV": {"HSE06": 1.48, "PBE0": 1.49, "r2SCAN": 1.44, "r2SCAN_in_the_large_cell": 1.42}}, {"reaction": "Al_Hf(-1) + Sr_Hf(-2) → Al_Hf–Sr_Hf(-3)", "binding_eV": {"HSE06": 0.1, "PBE0": 0.11, "r2SCAN": 0.11, "r2SCAN_in_the_large_cell": 0.11}}], "by_fermi_level_in_HSE06": [{"fermi_level": "the host's own trapped hole's", "reaction": "Al_Hf(+1) + Sr_Hf(+2) → Al_Hf–Sr_Hf(+3)", "doubt": "Undecided, since in HSE06 it would move by -1.3 eV with the rearranged states that aren't counted.", "binding_eV": {"HSE06": 0.82}}, {"fermi_level": "mid-gap", "reaction": "Al_Hf(-1) + Sr_Hf(-2) → Al_Hf–Sr_Hf(-3)", "binding_eV": {"HSE06": 0.1}}, {"fermi_level": "the conduction band's bottom", "reaction": "Al_Hf(-1) + Sr_Hf(-2) → Al_Hf–Sr_Hf(-3)", "binding_eV": {"HSE06": 0.1}}], "between_neutral_defects_in_HSE06": {"binding_eV": {"HSE06": 1.26}, "with_their_carriers_in_the_crystal": []}}, "stable_charges_in_HSE06": [3, 0, -1, -3], "charge_transition_levels": [{"transition": "(+3/0)", "above_valence_band_eV": {"HSE06": 0.44, "PBE0": 0.82, "r2SCAN": -0.25, "r2SCAN_in_the_large_cell": -0.25}, "below_conduction_band_in_HSE06_eV": 5.65}, {"transition": "(0/-1)", "above_valence_band_eV": {"HSE06": 0.8, "PBE0": 1.17, "r2SCAN": 0.18, "r2SCAN_in_the_large_cell": 0.18}, "below_conduction_band_in_HSE06_eV": 5.28}, {"transition": "(-1/-3)", "above_valence_band_eV": {"HSE06": 1.87, "PBE0": 2.26, "r2SCAN": 1.01, "r2SCAN_in_the_large_cell": 1.02}, "below_conduction_band_in_HSE06_eV": 4.21}], "levels_of_metastable_charges_between": [{"transition": "(+3/+2)", "above_valence_band_eV": {"HSE06": 0.44, "PBE0": 0.83}, "below_conduction_band_in_HSE06_eV": 5.64}, {"transition": "(+2/+1)", "above_valence_band_eV": {"HSE06": 0.42, "PBE0": 0.8}, "below_conduction_band_in_HSE06_eV": 5.66}, {"transition": "(+1/0)", "above_valence_band_eV": {"HSE06": 0.44, "PBE0": 0.83}, "below_conduction_band_in_HSE06_eV": 5.64}, {"transition": "(-1/-2)", "above_valence_band_eV": {"HSE06": 2.12, "r2SCAN": 1.1}, "below_conduction_band_in_HSE06_eV": 3.96}, {"transition": "(-2/-3)", "above_valence_band_eV": {"HSE06": 1.62, "r2SCAN": 0.93}, "below_conduction_band_in_HSE06_eV": 4.46}], "parts_alone": {"Al_Hf": {"stable_charges_in_HSE06": [1, 0, -1], "charge_transition_levels": [{"transition": "(+1/0)", "above_valence_band_eV": {"HSE06": 0.48, "PBE0": 0.86, "r2SCAN": -0.15, "r2SCAN_in_the_large_cell": -0.13}, "below_conduction_band_in_HSE06_eV": 5.61}, {"transition": "(0/-1)", "above_valence_band_eV": {"HSE06": 1.01, "PBE0": 1.4, "r2SCAN": 0.35, "r2SCAN_in_the_large_cell": 0.34}, "below_conduction_band_in_HSE06_eV": 5.07}]}, "Sr_Hf": {"stable_charges_in_HSE06": [2, 1, 0, -2], "charge_transition_levels": [{"transition": "(+2/+1)", "above_valence_band_eV": {"HSE06": 0.56, "PBE0": 0.94, "r2SCAN": -0.04, "r2SCAN_in_the_large_cell": -0.04}, "below_conduction_band_in_HSE06_eV": 5.53}, {"transition": "(+1/0)", "above_valence_band_eV": {"HSE06": 0.71, "PBE0": 1.09, "r2SCAN": 0.07, "r2SCAN_in_the_large_cell": 0.08}, "below_conduction_band_in_HSE06_eV": 5.37}, {"transition": "(0/-2)", "above_valence_band_eV": {"HSE06": 1.18, "PBE0": 1.57, "r2SCAN": 0.35, "r2SCAN_in_the_large_cell": 0.36}, "below_conduction_band_in_HSE06_eV": 4.9}], "levels_of_metastable_charges_between": [{"transition": "(0/-1)", "above_valence_band_eV": {"HSE06": 1.29, "PBE0": 1.67, "r2SCAN": 0.29, "r2SCAN_in_the_large_cell": 0.31}, "below_conduction_band_in_HSE06_eV": 4.79}, {"transition": "(-1/-2)", "above_valence_band_eV": {"HSE06": 1.08, "PBE0": 1.46, "r2SCAN": 0.42, "r2SCAN_in_the_large_cell": 0.42}, "below_conduction_band_in_HSE06_eV": 5.01}]}}, "states": [{"method": "HSE06", "charge": 3, "stable_for_fermi_levels_eV": [0.0, 0.43], "net_spin_μB": 4, "structure": "One Al lies 0.60 Å from a 7-fold site of Hf, with 6 O at 1.79 to 2.12 Å. One Sr lies on a 7-fold site of Hf, with 8 O at 2.30 to 2.93 Å. Those two atoms are 3.69 Å apart. Of the host's other atoms, these have drawn together: O–O from 2.72 to 1.31 Å. Of the host's other atoms, these have drawn apart: O–Hf from 2.14 to 3.22 Å. Its largest moments, in μB, are 0.81 on O, 0.61 on O, 0.55 on O, 0.50 on O, 0.44 on O and 0.43 on O.", "energy_eV": {"HSE06": 27369.289}, "of_which_Kumagai_Oba_correction_eV": -0.411, "nearest_atoms": ["Al -1.07 -0.23 1.48", "Sr 1.07 0.23 -1.48", "O -2.53 -0.91 2.27", "O 0.06 -1.29 2.44", "O -0.32 -1.16 0.03", "O -0.74 1.02 2.90", "O -1.26 1.42 0.35", "O 0.02 1.35 0.58", "O 2.52 -0.96 -0.15", "O 1.91 2.26 -2.25", "O -0.20 -1.37 -2.79", "O 2.68 -0.98 -2.84", "O -1.03 1.24 -2.31", "O -2.96 -0.93 -0.26", "O 2.90 1.74 0.24", "O 2.59 4.16 -2.75", "O -0.71 -3.84 -2.22", "O -3.20 1.81 -2.13"], "next_state_found": {"method": "HSE06", "higher_by_eV": {"HSE06": 0.01}, "net_spin_μB": 2, "structure": "One Al lies 0.60 Å from a 7-fold site of Hf, with 6 O at 1.79 to 2.13 Å. One Sr lies on a 7-fold site of Hf, with 8 O at 2.30 to 2.93 Å. Those two atoms are 3.70 Å apart. Of the host's other atoms, these have drawn together: O–O from 2.72 to 1.31 Å. Of the host's other atoms, these have drawn apart: O–Hf from 2.14 to 3.22 Å. Its largest moments, in μB, are 0.82 on O, 0.61 on O, 0.55 on O, -0.51 on O, -0.43 on O and 0.41 on O. With opposed moments it may be a broken-symmetry stand-in, in which case the true spin state and the gaps to other spins may differ."}}, {"method": "HSE06", "charge": 2, "stable_for_fermi_levels_eV": null, "net_spin_μB": 3, "structure": "One Al lies 0.59 Å from a 7-fold site of Hf, with 6 O at 1.78 to 2.13 Å. One Sr lies on a 7-fold site of Hf, with 8 O at 2.30 to 2.94 Å. Those two atoms are 3.67 Å apart. Of the host's other atoms, these have drawn together: O–O from 2.72 to 1.31 Å. Of the host's other atoms, these have drawn apart: O–Hf from 2.14 to 3.24 Å. Its largest moments, in μB, are 0.61 on O, 0.54 on O, 0.50 on O, 0.45 on O, 0.43 on O and 0.34 on O.", "energy_eV": {"HSE06": 27369.731}, "of_which_Kumagai_Oba_correction_eV": -0.372}, {"method": "HSE06", "charge": 1, "stable_for_fermi_levels_eV": null, "net_spin_μB": 2, "structure": "One Sr lies on a 7-fold site of Hf, with 8 O at 2.31 to 2.90 Å. One Al lies 0.60 Å from a 7-fold site of Hf, with 6 O at 1.81 to 2.28 Å. Those two atoms are 3.45 Å apart. Of the host's other atoms, these have drawn together: O–O from 2.72 to 1.46 Å and O–Hf from 3.43 to 2.63 Å. Of the host's other atoms, these have drawn apart: O–Hf from 2.14 to 3.16 Å. Its largest moments, in μB, are 0.63 on O, 0.61 on O, 0.34 on O and 0.34 on O.", "energy_eV": {"HSE06": 27370.154}, "of_which_Kumagai_Oba_correction_eV": -0.263}, {"method": "HSE06", "charge": 0, "stable_for_fermi_levels_eV": [0.44, 0.8], "net_spin_μB": 1, "structure": "One O lies between the sites, with 1 O at 1.31 Å, 1 Al at 1.96 Å, 1 Hf at 2.77 Å and 1 Sr at 2.85 Å. One Sr lies on a 7-fold site of Hf, with 8 O at 2.31 to 2.85 Å. One Al lies between the sites, with 5 O at 1.75 to 1.96 Å. A 7-fold site of Hf is empty, 1.16 Å from the O, 3.54 Å from the Sr and 1.12 Å from the Al. A 3-fold site of O is empty, 1.38 Å from the O, 1.78 Å from the Sr and 2.49 Å from the Al. The two empty sites are 2.14 Å apart. Its largest moments, in μB, are 0.48 on O, 0.35 on O and 0.11 on O.", "energy_eV": {"HSE06": 27370.594}, "of_which_Kumagai_Oba_correction_eV": 0, "nearest_atoms": ["O 0.76 -0.18 -0.48", "Sr -0.16 1.60 1.53", "Al -1.10 -0.63 -0.91", "O 1.60 0.15 -1.44", "O -0.99 0.84 -1.87", "O -1.37 -1.94 0.28", "O -1.65 -1.81 -2.19", "O -1.99 0.43 0.40", "O 1.17 -2.33 -2.31", "O 1.16 2.91 2.90", "Hf 2.42 -0.99 1.59", "O 1.32 -2.28 0.43", "O -0.99 0.72 3.58", "O 1.35 2.96 0.22", "O -1.51 3.21 0.19", "O -1.60 3.18 2.87", "O 1.61 0.19 3.15", "O 3.04 0.81 0.82", "O -3.54 0.12 -1.76", "Hf 2.71 1.98 -0.94"], "next_state_found": {"method": "HSE06", "higher_by_eV": {"HSE06": 0.06}, "net_spin_μB": 1, "structure": "One O lies between the sites, with 1 O at 1.41 Å, 1 Al at 1.92 Å, 1 Hf at 2.34 Å and 1 Sr at 2.62 Å. One Al lies 0.52 Å from a 7-fold site of Hf, with 5 O at 1.81 to 1.92 Å. One Sr lies on a 7-fold site of Hf, with 7 O at 2.33 to 2.62 Å. A 3-fold site of O is empty, 1.83 Å from the O, 2.51 Å from the Al and 1.79 Å from the Sr. Its largest moments, in μB, are 0.59 on O and 0.28 on O."}}, {"method": "HSE06", "charge": -1, "stable_for_fermi_levels_eV": [0.8, 1.87], "net_spin_μB": 0, "structure": "One O lies between the sites, with 1 O at 1.44 Å, 1 Al at 1.89 Å, 1 Hf at 2.24 Å and 1 Sr at 2.86 Å. One Al lies 0.56 Å from a 7-fold site of Hf, with 4 O at 1.78 to 1.89 Å. One Sr lies 0.34 Å from a 7-fold site of Hf, with 8 O at 2.32 to 2.86 Å. A 3-fold site of O is empty, 1.19 Å from the O, 2.46 Å from the Al and 1.72 Å from the Sr.", "energy_eV": {"HSE06": 27371.396}, "of_which_Kumagai_Oba_correction_eV": 0.359, "nearest_atoms": ["O -0.10 -0.94 -0.50", "Al -1.59 -0.64 0.62", "Sr 1.18 1.50 0.29", "O -0.08 -2.31 -0.93", "O -2.06 0.79 -0.34", "O -2.60 -1.83 1.52", "O -0.66 0.12 1.99", "Hf 1.10 -0.99 -2.39", "O -0.14 2.85 1.63", "O 3.22 0.65 -0.54", "O 1.98 0.68 2.39", "O -0.31 2.86 -1.06", "O -2.85 -1.94 -1.01", "O 2.54 3.22 -1.04", "O 2.63 3.15 1.62", "O 0.03 -2.40 1.66", "O -3.29 0.75 2.09", "O -0.67 0.09 -2.96", "O 2.40 -1.90 -0.99", "Hf 1.42 -3.27 0.38", "O 1.89 0.76 -2.92"], "next_state_found": {"method": "HSE06", "higher_by_eV": {"HSE06": 0.25}, "net_spin_μB": 0, "structure": "One O lies between the sites, with 1 O at 1.43 Å, 1 Al at 1.89 Å, 1 Hf at 2.39 Å and 1 Sr at 2.48 Å. One Al lies 0.47 Å from a 7-fold site of Hf, with 5 O at 1.83 to 1.90 Å. One Sr lies on a 7-fold site of Hf, with 7 O at 2.33 to 2.49 Å. A 3-fold site of O is empty, 1.77 Å from the O, 2.47 Å from the Al and 1.82 Å from the Sr."}}, {"method": "HSE06", "charge": -2, "stable_for_fermi_levels_eV": null, "net_spin_μB": 1, "structure": "One Al lies 0.42 Å from a 7-fold site of Hf, with 5 O at 1.82 to 2.27 Å. One Sr lies on a 7-fold site of Hf, with 8 O at 2.33 to 2.98 Å. Those two atoms are 3.43 Å apart. Its largest moments, in μB, are 0.52 on O and 0.44 on O.", "energy_eV": {"HSE06": 27373.52}, "of_which_Kumagai_Oba_correction_eV": 0.898}, {"method": "HSE06", "charge": -3, "stable_for_fermi_levels_eV": [1.87, 6.08], "net_spin_μB": 0, "structure": "One Al lies 0.40 Å from a 7-fold site of Hf, with 5 O at 1.82 to 2.16 Å. One Sr lies on a 7-fold site of Hf, with 8 O at 2.33 to 3.04 Å. Those two atoms are 3.40 Å apart.", "energy_eV": {"HSE06": 27375.141}, "of_which_Kumagai_Oba_correction_eV": 1.572, "nearest_atoms": ["Al -1.25 -1.14 0.15", "Sr 1.25 1.14 -0.15", "O 0.19 -0.81 -0.90", "O -0.68 -0.32 1.69", "O -2.11 0.27 -0.74", "O -2.57 -2.23 1.01", "O -0.07 -2.72 1.05", "O -0.15 2.40 1.20", "O 3.27 0.22 -0.96", "O 1.96 0.27 1.98", "O -0.32 2.43 -1.50", "O 2.56 2.79 -1.50", "O 2.66 2.73 1.19", "O -2.87 -2.47 -1.53"], "next_state_found": {"method": "HSE06", "higher_by_eV": {"HSE06": 0.14}, "net_spin_μB": 0, "structure": "One Al lies 0.50 Å from a 7-fold site of Hf, with 5 O at 1.79 to 2.01 Å. One Sr lies on a 7-fold site of Hf, with 8 O at 2.23 to 3.03 Å. Those two atoms are 3.66 Å apart."}}], "search": {"charges_tried": [-8, -7, -6, -5, -4, -3, -2, -1, 0, 1, 2, 3], "r2SCAN_relaxations_in_the_small_cell": 714, "r2SCAN_relaxations_in_the_main_cell": 115, "HSE06_relaxations": 82}, "host_crystal": {"lattice": "relaxed in r²SCAN", "primitive_cell_Å": ["0.0000 5.0304 0.0000", "0.0000 0.0000 5.0591", "5.2463 0.0000 0.0000"], "atoms_Å": ["Hf 0.1704 1.1720 0.0018", "Hf 5.0759 3.8585 2.5313", "Hf 2.4527 1.1720 2.5313", "Hf 2.7936 3.8585 0.0018", "O 0.6975 2.1630 1.8247", "O 4.5489 2.8675 4.3542", "O 1.9257 2.1630 4.3542", "O 3.3206 2.8675 1.8247", "O 1.2181 4.8348 3.7957", "O 4.0283 0.1956 1.2662", "O 1.4051 4.8348 1.2662", "O 3.8412 0.1956 3.7957"], "static_permittivity_in_r2SCAN_xx_yy_zz": [19.2, 23.7, 22.0], "supercells": {"small": {"atoms": 96, "nearest_image_Å": 10.5}, "main": {"atoms": 144, "nearest_image_Å": 12.4, "matrix": [[-2, 1, -1], [1, -2, -1], [-1, -2, 1]], "k_point": [0.188, 0.187, -0.25]}, "large": {"atoms": 312, "nearest_image_Å": 16}}}, "notes_on_the_results": {"notes_with_values_in_HSE06_unless_they_name_another_method": ["In HSE06 this host's cell holds several electrons about 0.5 eV under the conduction band even around isovalent Zr, so a level within 0.7 eV of that band may be partly the host's own.", "Al_Hf–Sr_Hf(+3) has another spin within 0.1 eV, so its spin is undecided.", "Al_Hf–Sr_Hf(+3) has more bonds between the host's anions than at -3, so its further holes may be held by the rearranged host as much as by the defect.", "Al_Hf–Sr_Hf(0) has more of the host's atoms off their sites than at -3, so its further carriers may be held by the rearranged host as much as by the defect.", "Al_Hf–Sr_Hf(-1) has more of the host's atoms off their sites than at -3, so its further carriers may be held by the rearranged host as much as by the defect.", "As the cell gives it, Al_Hf–Sr_Hf would also take the charge -7 within 0.7 eV of the conduction band. That isn't counted, as those electrons may be the host's own, and so may those of any level as near to that band.", "Al_Hf–Sr_Hf(-5) has a state in which atoms of the host have left their sites to take the further electrons, which isn't counted. It would lie under the more positive charges for a Fermi level above 5.91 eV.", "Al_Hf–Sr_Hf(-4) has a state in which atoms of the host have left their sites to take the further electrons, which isn't counted. It would lie under the more positive charges for a Fermi level above 5.99 eV.", "Al_Hf–Sr_Hf(+1) has a state in which atoms of the host have joined or left their sites to take the further holes, which isn't counted. It would lie under the less positive charges for a Fermi level below 1.20 eV.", "Al_Hf–Sr_Hf(+2) has a state in which atoms of the host have joined or left their sites to take the further holes, which isn't counted. It would lie under the less positive charges for a Fermi level below 0.89 eV.", "As the cell gives it, Al_Hf would also take the charge -3, -5 and -6 within 0.7 eV of the conduction band. That isn't counted, as those electrons may be the host's own, and so may those of any level as near to that band.", "Al_Hf(+1) has a state in which atoms of the host have joined or left their sites to take the further holes, which isn't counted. It would lie under the less positive charges for a Fermi level below 1.29 eV. The state that is given lies 1.09 eV above it.", "Al_Hf(+2) has a state in which atoms of the host have joined or left their sites to take the further holes, which isn't counted. It would lie under the less positive charges for a Fermi level below 1.13 eV.", "Sr_Hf(+2) has more bonds between the host's anions than at -2, so its further holes may be held by the rearranged host as much as by the defect.", "Sr_Hf(+1) has more bonds between the host's anions than at -2, so its further holes may be held by the rearranged host as much as by the defect.", "As the cell gives it, Sr_Hf would also take the charge -4, -6 and -7 within 0.7 eV of the conduction band. That isn't counted, as those electrons may be the host's own, and so may those of any level as near to that band.", "Sr_Hf(-8) has a state in which atoms of the host have left their sites to take the further electrons, which isn't counted. It would lie under the more positive charges for a Fermi level above 5.94 eV.", "Sr_Hf(+2) has a state in which atoms of the host have joined or left their sites to take the further holes, which isn't counted. It would lie under the less positive charges for a Fermi level below 0.95 eV. The state that is given lies 0.62 eV above it.", "In HSE06 the host traps a hole by itself, 0.30 eV from the band's edge, so a further one that a defect holds no more than 0.05 eV deeper isn't counted."]}, "run_times": ["search of many r²SCAN relaxations, four at a time, in the small cell, 15 runs (96 atoms): 1,975 to 5,064 s each on 16 vCPUs (AMD EPYC).", "r²SCAN relaxation, in the main cell, 116 runs: 77 to 967 s each on 8 vCPUs (AMD EPYC, Intel Xeon).", "HSE06 band edges, in the primitive cell (12 atoms): 27 s on 32 vCPUs (AMD EPYC).", "r²SCAN band edges, in the primitive cell, 2 runs (12 atoms): 8 to 29 s each on 32 vCPUs (AMD EPYC).", "HSE06 relaxation, in the main cell, 83 runs: 7 to 40 s each on one H100.", "r²SCAN relaxation, in the large cell, 9 runs: 5 to 36 s each on one H100.", "PBE0 relaxation, in the main cell, 9 runs: 6 to 16 s each on one H100.", "PBE0 band edges, in the primitive cell (12 atoms): 25 s on 32 vCPUs (AMD EPYC)."]}